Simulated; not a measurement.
{"property": "how strain changes a hop's barrier", "host": "monoclinic ZrO2", "formula": "ZrO2", "defect": "an interstitial Ti", "symbol": "Ti_i", "method": "Plane-wave PAW DFT, in a supercell of 144 sites with one k-point away from Γ, Gaussian smearing of 0.01 eV and no symmetry, at 0 K and without vibrations, dispersion or spin–orbit coupling. The starts are the lowest form and the highest saddle of the lowest path for long-range travel that a search with elastic bands had found in r²SCAN, without strain and with an older build. r²SCAN relaxed the atoms to 0.005 eV/Å without strain, and to 0.01 at each strain of the series. The saddle, to twice those forces, came from a minimum-mode search that tested its curvature and order once but not its ends, and was mostly followed by relaxations across that mode and our own Newton steps along it. HSE06 and PBEsol each moved the atoms again, without strain. Each method has its own lattice and elastic constants, and its cutoff's middle is 570 eV in r²SCAN, 510 eV in HSE06 and 510 eV in PBEsol. Each relaxed cell was searched for lower electronic states. A strained one starts from the unstrained structure and magnetic order, so another form may come lower under strain. Dipoles come from the stress less the perfect supercell's, averaged over the defect's own symmetry. Charged formation energies have Kumagai and Oba's correction, with r²SCAN's static permittivity and its slope in the strain. Their dipoles take the band edge's own slope, in place of the program's estimated offset. A barrier is a plain difference of energies.", "known_error": "This kind missed its check against measurements. The main methods missed five measured migration volumes, all small, by 93% of their mean size on average. Only one was in a host with a gap, germanium, where r²SCAN has the right sign but over twice the size. No saddle's anisotropy was checked. A migration volume can depend on the supercell's size, mostly in oxides and Ge. In r²SCAN a larger supercell changed 13 of 77 migration volumes by over 10% and 0.5 Å³, with a median of 19% among those. Ten of them were among the 32 in oxides, and two among the five in Ge.", "definitions": "Strain and stress are positive in tension. The conventional cell's a lies along x and its b in the plane of x and y, and tensors are listed as xx, yy, zz, yz, xz and xy. The elastic dipole is minus the formation energy's slope in the strain, with the atoms' chemical potentials fixed. The relaxation volume is that energy's slope in the pressure, where 1 Å³ is 6.24 meV/GPa. It's the crystal's change of volume at a fixed number of sites. An atom's listed neighbours are only its nearest, and may leave out bonds that are over about a tenth longer. A charged defect's values depend on where its electrons go, and have the Fermi level tied to the valence band's top unless they name the conduction band. Where a strain splits either edge, dipoles and slopes take its mean. The barrier is the saddle's energy over the lowest form's, which needn't lie beside it, and leaves out the defect's formation. The migration dipole is the saddle's less the mean over the lowest form's orientations, and a positive migration volume means that pressure raises the barrier. Under biaxial strain the crystal is a film on the named plane with a free face, and under uniaxial stress a bar along the named direction with free sides, both by linear elasticity.", "notes": ["By the search, a change of spin on the way could lower the barrier.", "This charge needn't be the stable one at a given Fermi level.", "The series changes the barrier by more than the margin at which the search met another saddle on this path. No such rival was strained, so at the larger strains this needn't be the barrier to travel.", "Without strain, one such path runs only along one line, or any equivalent one, and the search found none as low that spreads further."], "host_crystal": {"space_group": "P2_1/c", "a_b_c_Å": {"r²SCAN": [5.153, 5.225, 5.33], "HSE06": [5.15, 5.197, 5.323], "PBEsol": [5.128, 5.211, 5.296]}, "β_in_r²SCAN_degrees": 99.4, "volume_per_atom_Å3": {"r²SCAN": 11.8, "HSE06": 11.71, "PBEsol": 11.63}, "bulk_modulus_GPa": {"r²SCAN": 176, "HSE06": 203, "PBEsol": 170}, "elastic_constants_in_r²SCAN_GPa": {"C11": 320, "C12": 175, "C13": 88, "C15": 48, "C22": 399, "C23": 166, "C25": -6, "C33": 248, "C35": 9, "C44": 86, "C46": -10, "C55": 89, "C66": 130}, "band_gap_eV": {"r²SCAN": 4.15, "HSE06": 5.3, "PBEsol": 3.59}, "gap_under_pressure_meV_per_GPa": {"r²SCAN": 0.8, "HSE06": -3.6, "PBEsol": 6.0}}, "lowest_form": {"charge": 2, "net_spin_μB": 0, "structure_in_r²SCAN": {"point_group_within_0.1_Å": "-1", "in_words": "One Ti lies between the sites, with 4 O at 1.92 to 2.00 Å and 2 Zr at 2.55 Å.", "nearest_atoms_Å": ["Ti 0.00 0.00 0.00", "O 0.10 -0.82 1.73", "O -0.11 0.82 -1.73", "O -0.51 1.74 0.85", "O 0.51 -1.74 -0.85", "Zr -1.88 0.25 1.70", "Zr 1.88 -0.25 -1.70"]}, "Bader_charges_and_volumes_in_r²SCAN": "Ti +1.70 e and 8.3 Å³; the perfect host's O -1.34 e and 12.7 Å³; the perfect host's Zr +2.69 e and 10.0 Å³", "elastic_dipole_eV": {"r²SCAN": [0.7, 17.6, 8.8, -1.0, -1.5, -7.3], "HSE06": [1.9, 18.0, 11.3, -0.7, -1.8, -7.2], "PBEsol": [-0.9, 16.1, 8.0, -1.1, -1.2, -7.6]}, "relaxation_volume_Å3": {"r²SCAN": 5.4, "HSE06": 6.9, "PBEsol": 4.5}, "relaxation_volume_with_the_Fermi_level_at_the_conduction_band_Å3": {"r²SCAN": 5.6, "HSE06": 5.8, "PBEsol": 6.4}}, "saddle": {"charge": 2, "net_spin_μB": 0, "structure_in_r²SCAN": {"point_group_within_0.1_Å": "1", "in_words": "One Ti lies between the sites, with 4 O at 1.81 to 2.04 Å, 1 O at 2.23 Å and 1 Zr at 2.59 Å. The host's other largest moves are Zr by 0.83 Å, O by 0.61 Å, O by 0.50 Å and O by 0.36 Å.", "nearest_atoms_Å": ["Ti 0.00 0.00 0.00", "O 0.93 -1.49 0.42", "O -1.34 1.22 -0.58", "O 1.10 1.27 1.10", "O 1.54 0.53 -1.22", "O -1.42 -1.53 -0.77", "Zr 0.28 -0.44 -2.54", "O 1.74 0.94 -3.83"]}, "Bader_charges_and_volumes_in_r²SCAN": "Ti +1.73 e and 8.3 Å³", "elastic_dipole_eV": {"r²SCAN": [19.1, 22.5, 25.6, 2.0, 5.8, -8.5], "HSE06": [19.0, 20.9, 27.9, 2.2, 5.8, -9.0], "PBEsol": [16.3, 23.4, 21.1, 1.1, 6.7, -7.7]}, "relaxation_volume_Å3": {"r²SCAN": 19.3, "HSE06": 17.6, "PBEsol": 15.9}, "relaxation_volume_with_the_Fermi_level_at_the_conduction_band_Å3": {"r²SCAN": 19.5, "HSE06": 16.5, "PBEsol": 17.8}}, "hop": {"largest_moves_between_its_ends": "Ti by (1.0, 0.2, 3.2) Å and Zr by (-1.0, -0.3, 1.6) Å", "barrier_eV": {"r²SCAN": 2.63, "HSE06": 2.62, "PBEsol": 2.58}, "migration_dipole_eV": {"r²SCAN": [18.4, 4.9, 16.8, 2.0, 7.3, -8.5], "HSE06": [17.1, 2.9, 16.5, 2.2, 7.6, -9.0], "PBEsol": [17.2, 7.3, 13.1, 1.1, 7.9, -7.7]}, "migration_volume_Å3": {"r²SCAN": 13.9, "HSE06": 10.7, "PBEsol": 11.4}, "slopes_of_the_barrier": {"meV_per_%_of_biaxial_strain": {"(0 0 1)": {"r²SCAN": -38, "HSE06": -12, "PBEsol": -92}}, "meV_per_%_of_strain_under_uniaxial_stress": {"[1 0 0]": {"r²SCAN": -115, "HSE06": -99, "PBEsol": -87}}}, "classical_rates_with_an_assumed_prefactor_of_1e13_per_s": {"at_400_°C": {"log10_of_hops_per_s": {"r²SCAN": -6.7, "HSE06": -6.6, "PBEsol": -6.3}, "factor_at_1_GPa_of_pressure": {"r²SCAN": 0.22, "HSE06": 0.32, "PBEsol": 0.29}, "range_of_the_methods_in_decades": 0.4}}}, "agreement_of_the_methods": "Each of the defect's volumes and slopes has 3 methods. Of the 7 that aren't close to zero, they agree on every sign, and their range is a median 23% of the largest size.", "series_in_r²SCAN": {"hydrostatic_pressure": {"volume_change_%": [-1.5, 0.0, 1.5], "pressure_GPa": [2.44, 0.0, -2.84], "lowest_form": {"mean_distance_from_Ti_to_its_4_nearest_O_Å": [1.961, 1.961, 1.962]}, "saddle": {"mean_distance_from_Ti_to_its_3_nearest_O_Å": [1.901, 1.907, 1.912]}, "barrier_eV": [2.845, 2.634, 2.415]}, "biaxial_strain_on_(0 0 1)": {"strain_%": [-2.0, -1.0, 0.0, 1.0, 2.0], "stress_GPa": [-7.99, -4.03, 0.0, 3.92, 7.67], "volume_change_per_unit_strain": 0.99, "lowest_form": {"mean_distance_from_Ti_to_its_4_nearest_O_Å": [1.966, 1.964, 1.961, 1.959, 1.955]}, "saddle": {"mean_distance_from_Ti_to_its_3_nearest_O_Å": [1.917, 1.91, 1.907, 1.908, 1.913]}, "barrier_eV": [2.531, 2.638, 2.634, 2.579, 2.503]}, "uniaxial_stress_along_[1 0 0]": {"strain_%": [-1.0, 0.0, 1.0], "stress_GPa": [-2.08, 0.0, 2.22], "volume_change_per_unit_strain": 0.52, "lowest_form": {"mean_distance_from_Ti_to_its_4_nearest_O_Å": [1.965, 1.961, 1.957]}, "saddle": {"mean_distance_from_Ti_to_its_3_nearest_O_Å": [1.906, 1.907, 1.907]}, "barrier_eV": [2.745, 2.634, 2.521]}}, "run_times": ["r²SCAN relaxation and search for lower states of the perfect supercell, in the DFT code (144 atoms): 147 s on 8 vCPUs (AMD EPYC).", "r²SCAN relaxation and search for lower states, in the DFT code (145 atoms): 2,010 s on 8 vCPUs (Intel Xeon).", "r²SCAN relaxations and searches for lower states under strain of the perfect supercell, in the DFT code, 3 runs (144 atoms): 333 to 593 s each on 8 vCPUs (AMD EPYC).", "r²SCAN relaxations and searches for lower states under strain, in the DFT code (145 atoms): 4,183 s on 8 vCPUs (AMD EPYC).", "r²SCAN saddle search and search for lower states, in the DFT code (145 atoms): 1,662 s on 8 vCPUs (Intel Xeon).", "r²SCAN saddle searches and searches for lower states under strain, in the DFT code (145 atoms): 5,119 s on 8 vCPUs (AMD EPYC).", "HSE06 relaxation and search for lower states of the perfect supercell, in the DFT code (144 atoms): 37 s on one H200.", "HSE06 relaxation and search for lower states, in the DFT code (145 atoms): 2,579 s on 16 vCPUs (AMD EPYC).", "HSE06 saddle search and search for lower states, in the DFT code (145 atoms): 5,087 s on 16 vCPUs (Intel Xeon).", "PBEsol relaxation and search for lower states of the perfect supercell, in the DFT code (144 atoms): 89 s on 8 vCPUs (AMD EPYC).", "PBEsol relaxation and search for lower states, in the DFT code (145 atoms): 381 s on 8 vCPUs (AMD EPYC).", "PBEsol saddle search and search for lower states, in the DFT code (145 atoms): 412 s on 8 vCPUs (AMD EPYC)."]}